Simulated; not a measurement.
{"series": "Na through sheets with a six-atom hole (one ring)", "what_changes": "the sheet", "about": "These values are gathered from the members' own records, and the series may have further members that aren't given here. A pair of members is compared in the methods that have both. The methods disagree on it if two put it in opposite orders, each by more than any stated margin, and it's otherwise too close to tell if one is within that margin. Signs are counted likewise. A percentage is null where the mean size is within the margin. Agreement between methods doesn't show that they're right.", "quantities": [{"quantity": "the barrier for one neutral atom to pass through, from where it lands on the upper face (0 where it falls into the opening; a low one can hide a deep trap, as it leaves out the energy to get away), in eV", "methods_and_checks": ["Plane-wave PAW DFT in our DFT code, on a neutral, free-standing sheet. r²SCAN+rVV10 (in TaS₂ and NbS₂, rev-vdW-DF2) relaxed the minima and paths, which the learned potential PET-MAD-S 1.6 proposed, and the other functionals are single points at its structures. The barriers are unchecked, as we found no measured one for a metal's passage through a known opening. Against related measurements, mostly on supported sheets or bulk crystals, r²SCAN+rVV10 missed two of our marks. Taking a top under the free atom's energy plus 0.3 eV as passable, it gave 4 of 5 reported outcomes (3 of them inferred with DFT's help), but not the only one that was blocked, Au at bilayer silica. For K on graphene it gave a binding 46% (0.46 eV) stronger, and a height just over 7% lower, than those on graphite, against marks of 25% and 7%. It met our marks on 6 bond lengths in graphene's holes (1.2% off on average; 4 are EXAFS fits of N-doped carbon powders) and on adatoms' sites and magnetism (5 of 6 right, but not Co's site). The search can miss a lower path or minimum. A second one, with other random starts and twice the effort, moved 5 of 58 random cases' barriers by over 0.1 eV: one down by 0.4 eV (53%), and four up by 8 to 14%. Another learned potential led DFT to a barrier over 0.1 eV lower in 2 of 27 (by 4 to 5%), and to such a deeper minimum in 1 of 28 (by 7% of its binding). Cells about twice as large moved 10 barriers by 0.05 eV on average (1.5% of their mean, but 45% of the smallest), and their binding energies by up to 7%, though the cases that depend most on the k-mesh weren't among them. In 4 cases VASP, on the same structures, differed by up to 0.02 eV in the barrier (at most 8%) and up to 0.13 eV in the binding energy (29% of that one)."], "members": [{"member": "graphene", "note": "From above the atom relaxes as far as it does from below, so no barrier was found on the way in. What holds it back is the depth of its minimum. In r²SCAN+rVV10 the opening holds the atom 2.2 eV more tightly than the perfect sheet does, so getting away costs more than passing.", "r²SCAN+rVV10": 0.0}, {"member": "monolayer h-BN", "note": "From above the atom relaxes as far as it does from below, so no barrier was found on the way in. What holds it back is the depth of its minimum. In r²SCAN+rVV10 the opening holds the atom 3.1 eV more tightly than the perfect sheet does, so getting away costs more than passing.", "r²SCAN+rVV10": 0.0}]}, {"quantity": "the atom's binding energy in the deepest minimum that was found at the opening with the sheet's atoms in their places, from the free atom (positive where it binds), in eV", "methods_and_checks": ["Plane-wave PAW DFT in our DFT code, on a neutral, free-standing sheet. r²SCAN+rVV10 (in TaS₂ and NbS₂, rev-vdW-DF2) relaxed the minima and paths, which the learned potential PET-MAD-S 1.6 proposed, and the other functionals are single points at its structures. The barriers are unchecked, as we found no measured one for a metal's passage through a known opening. Against related measurements, mostly on supported sheets or bulk crystals, r²SCAN+rVV10 missed two of our marks. Taking a top under the free atom's energy plus 0.3 eV as passable, it gave 4 of 5 reported outcomes (3 of them inferred with DFT's help), but not the only one that was blocked, Au at bilayer silica. For K on graphene it gave a binding 46% (0.46 eV) stronger, and a height just over 7% lower, than those on graphite, against marks of 25% and 7%. It met our marks on 6 bond lengths in graphene's holes (1.2% off on average; 4 are EXAFS fits of N-doped carbon powders) and on adatoms' sites and magnetism (5 of 6 right, but not Co's site). The search can miss a lower path or minimum. A second one, with other random starts and twice the effort, moved 5 of 58 random cases' barriers by over 0.1 eV: one down by 0.4 eV (53%), and four up by 8 to 14%. Another learned potential led DFT to a barrier over 0.1 eV lower in 2 of 27 (by 4 to 5%), and to such a deeper minimum in 1 of 28 (by 7% of its binding). Cells about twice as large moved 10 barriers by 0.05 eV on average (1.5% of their mean, but 45% of the smallest), and their binding energies by up to 7%, though the cases that depend most on the k-mesh weren't among them. In 4 cases VASP, on the same structures, differed by up to 0.02 eV in the barrier (at most 8%) and up to 0.13 eV in the binding energy (29% of that one)."], "members": [{"member": "graphene", "r²SCAN+rVV10": 3.13, "HSE06+rVV10": 3.13, "rev-vdW-DF2": 3.45, "RPBE": 3.09}, {"member": "monolayer h-BN", "r²SCAN+rVV10": 3.28, "HSE06+rVV10": 3.14, "rev-vdW-DF2": 2.99, "RPBE": 2.81}], "agreement": {"margin": 0.1, "all methods": {"on_each_member's_sign": {"agree": 2, "disagree": 0}, "on_each_pair's_order": {"agree": 0, "disagree": 1}}, "HSE06+rVV10 against r²SCAN+rVV10": {"on_each_member's_sign": {"agree": 2, "disagree": 0}, "on_each_pair's_order": {"agree": 0, "disagree": 0, "too_close_to_tell": 1}, "mean_difference": -0.07, "mean_absolute_difference_as_percent_of_the_mean_size": 2.2, "mean_absolute_difference_in_changes_between_members_as_percent_of_their_mean_size": 93.3}, "rev-vdW-DF2 against r²SCAN+rVV10": {"on_each_member's_sign": {"agree": 2, "disagree": 0}, "on_each_pair's_order": {"agree": 0, "disagree": 1}, "mean_difference": 0.015, "mean_absolute_difference_as_percent_of_the_mean_size": 9.5, "mean_absolute_difference_in_changes_between_members_as_percent_of_their_mean_size": 406.7}, "RPBE against r²SCAN+rVV10": {"on_each_member's_sign": {"agree": 2, "disagree": 0}, "on_each_pair's_order": {"agree": 0, "disagree": 1}, "mean_difference": -0.255, "mean_absolute_difference_as_percent_of_the_mean_size": 8.0, "mean_absolute_difference_in_changes_between_members_as_percent_of_their_mean_size": 286.7}}}]}